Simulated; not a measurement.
{"formula": "La2IrAgAu", "space_group": "P4/nmm", "property": "optical response and colour of a metal", "method": {"name": "r²SCAN", "program": "dft", "known_error": "In our tests on 21 metals, its reflectance near 633 nm missed the measured one by 4 percentage points in the median, but by 19 to 28 in copper, TiN and AuAl₂, and in an earlier test by 38 in VN."}, "notes": ["The spectrum is that of independent particles, without local fields or spin–orbit coupling. The free electrons' damping isn't calculated, but taken as 0.1 eV. The transitions between bands are smeared by 0.1 eV, and their lifetimes, which would smooth peaks and dips, are left out.", "A reflectance is a flat surface's at normal incidence, and the colour is that of its mirror reflection in daylight. They and ε are means over polarisations. The film is free-standing and has that mean ε, and the sunlight is AM1.5G. The sphere is far smaller than the wavelength, and a value for a range is a mean over photon energy. The dip is the lowest clear local minimum from 390 to 750 nm, and its place is only rough.", "r²SCAN puts the filled d bands of Ag and Au too high, so any transitions from them begin too low, in a true metal by some tenths of an eV. r²SCAN misplaces the f levels of La, so the transitions from or to them are unreliable.", "The lowest plasmon is taken as the first energy at which ε₁ rises through zero with an ε₂ under 2, or under 5 if that zero is sharp. The strongest peak of energy loss can lie far higher. Over 8 eV ε₁ often grazes zero, so the plasmon can be many eV wide, and another zero could have counted. Its energy hasn't been tested against measurement."], "structure": {"origin_choice": 2, "cell": {"a": 4.267, "c": 13.835}, "sites": [["La", "2c", 0.25, 0.25, 0.198], ["La", "2c", 0.25, 0.25, 0.6057], ["Ir", "2c", 0.25, 0.25, 0.3892], ["Ag", "2a", 0.75, 0.25, 0], ["Au", "2c", 0.25, 0.25, 0.8588]], "relaxed_in": "r²SCAN", "starting_structure": "a calculated one from the Alexandria database"}, "values": {"unscreened_plasma_energy_of_free_electrons_eV": 3.84, "least_unscreened_plasma_energy_over_polarisations_eV": 2.73, "polarisation_of_plasmon_and_onset": "across c", "lowest_plasmon_eV": 10.78, "interband_onset_eV": null, "reflectance_percent": {"450 nm": 48, "550 nm": 47, "633 nm": 60, "650 nm": 60}, "permittivity_at_633_nm": {"ε1": -5.9, "ε2": 18}, "dip_in_reflectance": {"wavelength_nm": 520, "reflectance_percent": 45}, "interband_ε2": {"0.5 eV": 52, "0.75 eV": 35, "1 eV": 20, "1.25 eV": 18, "1.5 eV": 24, "2 eV": 16, "3 eV": 13, "5 eV": 7.4}, "plasmonic_quality_−ε1/ε2_at_633_nm": 0.33, "colour_CIELAB": {"L*": 76, "a*": 9, "b*": 2, "C*": 9}, "sunlight_absorbed_by_an_opaque_piece_percent": 44, "daylight_through_a_10_nm_film_percent": 32, "width_of_hyperbolic_range_eV": 0.0, "absorption_of_a_small_sphere_in_water_um2_per_um3": {"400 to 700 nm": 17, "700 to 1350 nm": 5.7}, "mean_interband_ε2_from_800_to_2500_nm": 27}, "ground_state": {"method": "r²SCAN", "program": "dft", "energy_above_hull_meV_per_atom": 46, "magnetic_order": "none"}, "notes_on_the_results": {"notes": ["The free electrons' plasma energy is 3.84 eV (4.3 across c and 2.7 along c). The plasmon is given for light polarised across c, where the crystal conducts best. That polarisation's ε₁ first rises through zero at 1.26 eV, but with an ε₂ of 19 that is too damped to count as a plasmon. The lowest zero that is sharp, or has little loss, is the plasmon at 10.78 eV.", "Up to 8 eV, the mean ε₂ of the transitions between bands has a local peak of 28 at 1.6 eV. For light polarised across c, the ε₂ of the transitions between bands is already over 1 at 0.3 eV, the lowest energy that is looked at, so no onset is given. A clear window, in which it stays under 1 just above the plasmon, is looked for only where the plasmon lies under 5 eV.", "At 633 nm, depending on the polarisation, it reflects 62% across c and 56% along c, a contrast of 6 points.", "The absorption of a small sphere of it in water has no strong, clear peak between 0.5 and 5 eV, but rises to 68 μm² per μm³ by 5 eV. The sphere's plasmon needs ε₁ near −3.5 and a small ε₂.", "From 2.49 eV to 3.89 eV, ε₁ is negative for one polarisation and positive for another, and that is the widest of several such stretches. But to count as hyperbolic it has to be larger in size than ε₂ in both, and no such range is 0.05 eV wide. Within that stretch it comes nearest at 3.28 eV, where ε is −2.2 + 8.9i across c and 2.9 + 12i along c."]}, "run_times": {"this_property": ["r²SCAN single point with independent-particle optics (10 atoms, 256 k-points, 128-point k-mesh for the optics, 207 bands, k·p interpolation between the k-points): 2.1 min on 4 vCPUs (AMD EPYC)."]}}